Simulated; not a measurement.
{"step": "MoH* + H* → Mo* + H2*", "face": "Mo₃Si(110)", "about": "Part of a network of reactions for the thermal atomic layer deposition of Mo3Si on itself. The slab was cut from the crystal at rev-vdW-DF2's lattice (a = 4.891 Å), and is 6.7 Å thick, with its lowest 44% of atoms held and Si outermost. In rev-vdW-DF2 it had the lowest surface energy of 15 endings of 5 low-index faces that aren't polar, each in its smallest cell, at chemical potentials midway between those of the film's equilibria with its two neighbouring solids. In rev-vdW-DF2's tests of this slab with Cl, CO and an adatom, a finer k-mesh than the energies' moved an energy of adsorption by up to 0.008 eV (0.5%), a wider cell (where the site was the same) by 0.005 eV (0.3%), and more held layers by 0.05 eV (3.1%), where the percentages are of those energies' mean size.", "method": "Plane-wave PAW DFT in our DFT code. rev-vdW-DF2 made the structures and vibrations, from starts that learned potentials proposed, and r²SCAN+rVV10, optB88-vdW and RPBE are single points on those structures. optB88-vdW is close kin to rev-vdW-DF2, so their agreement shows little, and RPBE has no dispersion, so it binds large fragments too weakly. A star marks what is adsorbed. Each fragment is alone in its cell on a clean face, where a film that grows is crowded and rough. Energies are electronic, with no zero-point energy unless they say so. The slab is Mo48Si24, with its lowest 32 atoms held, in a cell of 1.35 nm² by 22.5 Å, with a dipole correction. Its k-mesh is 2×2 shifted for structures and 3×3 shifted for energies, which are extrapolated from a Gaussian smearing of 0.2 eV. Each energy had a search for lower electronic states. rev-vdW-DF2's also tested for a magnet, and the other methods have spin only where it found one. Wavenumbers are with the slab held still, so by the reduced mass the stretch of a bond to one of its atoms is too low, by up to about half where that atom is much the lighter. Reactants and products are each at their lowest found, and apart, from runs that aren't among those timed here. For a metal complex that any cycle doses, a whole silane, H2, O2, O3 and N2O, that is only among the forms in which it lands from the gas. Atoms count as bonded within 1.22 times the sum of their covalent radii plus 0.1 Å, and hollows of different stacking aren't told apart.", "search": "The learned potential PET-MAD began 36 scans and 80 guesses with the bonds half made, and refined the lowest. Another learned potential climbed from 32 copies of the lowest tops. DFT tried 2 of the lowest paths, and a lower one may exist. Moves between sites and conformers are taken to be faster than the step. One calculator jumped between all these structures, which is the likely cause of any warning on its trajectory's energy.", "known_errors": ["Against 15 barriers of small molecules on Ru, Rh, Ir and NiAl, derived from measurements (three are those of functionals that match molecular beams, one of them RPBE), the mean absolute error was 0.41 eV (46% of the mean size) in rev-vdW-DF2, 0.50 (55%) in r²SCAN+rVV10, 0.35 (39%) in optB88-vdW and 0.16 (18%) in RPBE. On average rev-vdW-DF2 put the 7 from the gas 0.56 eV (77%) too low, the 5 splittings on the surface 0.29 eV (31%) too low and the 3 recombinations 0.28 eV (22%) too high. In rev-vdW-DF2, 29 differences between them of over 0.2 eV (0.87 on average) were 58% off, and 86% had the right sign. So rev-vdW-DF2 missed our pass mark (0.2 eV and 25%, with differences under 50% off and 85% right in sign). RPBE met it. Trends between faces are barely tested. No measured case had a halogen, a precursor or a large ligand, or was on Mo or a silicide.", "In all 26 whole reactions that were checked against tabulated enthalpies (of metal halides, carbonyls and RuO₄), all four methods put the way from the gaseous precursor to the film too far uphill, by a mean 1.6 to 1.9 eV a molecule (47% to 57% of the mean size). Their spread doesn't show this error, and how it's shared among the steps is unknown.", "A random 162 steps were searched again on PET-MAD alone, about three times as hard and from another seed. In rev-vdW-DF2 its top was over 0.1 eV lower (about 14% of a typical barrier) in 24, and that much higher in 11. Only 10 of the lower ones were converged saddles that lead to the products, and those were at most 0.5 eV lower.", "As a test of the program alone, VASP made r²SCAN+rVV10 single points on the same structures for 1099 steps of smaller fragments without spin. Its barriers differed from our DFT code's by a mean 0.004 eV (0.6% of their mean size), and by at most 0.03."], "outcome": "The top is a saddle that was converged on DFT's forces, with a negative curvature along its mode. DFT relaxations from its two sides gave the structures before and after it. Those could stop at 0.05 eV/Å, so either may be a shelf and no true minimum. It's the highest point of a path of several stages, not all of which DFT followed.", "top_above_the_reactants_eV": {"r²SCAN+rVV10": 1.01, "optB88-vdW": 0.83, "RPBE": 0.74}, "reaction_energy_eV": {"rev-vdW-DF2": 0.11, "r²SCAN+rVV10": 0.17, "optB88-vdW": 0.09, "RPBE": 0.06, "range": "0.11 eV, 102% of their mean size (0.08 eV without RPBE)", "signs": "agree"}, "rates": {"about": "By transition-state theory, at kT/h over the highest in free energy of the top and the two sides, with no tunnelling, diffusion or count of equivalent paths. Where two fragments meet, a constant is per site, and is to be multiplied by both coverages. The adsorbate's atoms vibrate harmonically on a rigid slab, with imaginary modes and those under 50 cm⁻¹ raised to that, which understates the entropy of what is loosely bound.", "°C": [200, 300, 400], "forward": {"rev-vdW-DF2_zero_point_change_to_the_top_eV": -0.07, "rev-vdW-DF2_prefactor_over_the_top_at_300_°C_per_s": "1.9e+13", "log10_rate_constant_per_s": {"rev-vdW-DF2": [4.0, 5.7, 6.9], "r²SCAN+rVV10": [3.2, 5.0, 6.3], "optB88-vdW": [5.1, 6.6, 7.7], "RPBE": [6.2, 7.5, 8.4], "range": [3.0, 2.5, 2.1], "range_without_RPBE": [1.9, 1.6, 1.4]}}, "backward": {"rev-vdW-DF2_zero_point_change_to_the_top_eV": -0.1, "rev-vdW-DF2_prefactor_over_the_top_at_300_°C_per_s": "5.5e+12", "log10_rate_constant_per_s": {"rev-vdW-DF2": [5.0, 6.3, 7.3], "r²SCAN+rVV10": [4.7, 6.2, 7.2], "optB88-vdW": [5.9, 7.1, 7.9], "RPBE": [6.5, 7.6, 8.4], "range": [1.8, 1.4, 1.2], "range_without_RPBE": [1.2, 0.9, 0.7]}}}, "in_rev-vdW-DF2": {"apart": {"MoH*": "Mo to 3 Mo and 2 Si; H to 1 Mo", "H*": "H to 3 Mo", "Mo*": "Mo to 3 Mo and 3 Si", "H2*": "H to 1 Mo (×2)"}, "along_the_path": {"before": {"eV_against_the_top_on_the_structures_mesh": 0.0, "parting_Mo1–H2_Å": 1.75, "forming_H2–H3_Å": 1.62, "bonded": "Mo to 2 Mo and 2 Si; H to 1 Si"}, "top": {"eV_against_the_top_on_the_structures_mesh": 0.0, "parting_Mo1–H2_Å": 1.76, "forming_H2–H3_Å": 1.44, "bonded": "Mo to 2 Mo and 2 Si; H to 1 Si"}, "after": {"eV_against_the_top_on_the_structures_mesh": -0.26, "parting_Mo1–H2_Å": 1.99, "forming_H2–H3_Å": 0.82, "bonded": "Mo to 2 Mo and 2 Si"}}, "at_the_top": {"bonds_to_the_slab_Å": {"Mo1–Mo(s)": [2.34, 2.78], "Mo1–Si(s)": [2.51, 2.63], "H3–Si(s)": [1.79]}, "own_bonds_Å": {"Mo1–H2": 1.76, "Mo1–H3": 1.79}, "bader_charge_e": -0.17, "bader_charges_e": {"Mo1": 0.45, "H2": -0.29, "H3": -0.33}, "work_function_eV": {"clean": 4.7, "with_it": 4.67}, "d_band_centre_of_the_bonded_atoms_when_clean_eV": -0.28, "largest_move_of_a_slab_atom_Å": 0.12, "wavenumbers_cm-1": "296i 93 157 232 358 513 788 1525 1687", "structure_Å": "Mo1 0.00 0.00 1.48; H2 0.76 1.00 2.70; H3 -0.05 1.76 1.79; Mo(s) -1.89 -0.17 -0.55; Mo(s) 1.23 0.07 -0.51; Si(s) -0.35 -2.19 0.06; Si(s) -0.44 2.03 0.06"}}, "run_times": ["a search for a fragment's poses with the learned potential PET-MAD (74 atoms): 114 s on 16 vCPUs (Intel Xeon).", "a search for a step's saddles with the learned potential PET-MAD (75 atoms): 2,581 s on 16 vCPUs (AMD EPYC).", "rev-vdW-DF2 search for a saddle and its ends in our DFT code, with the learned potential PET-MAD choosing the steps (75 atoms): 1,001 s on 16 vCPUs (AMD EPYC).", "rev-vdW-DF2 relaxation of a slab in our DFT code (72 atoms): 31 s on 16 vCPUs (AMD EPYC).", "rev-vdW-DF2 single point on a slab in our DFT code, with a search for lower electronic states, 3 runs (72 to 75 atoms): 19 to 515 s each on 16 vCPUs (AMD EPYC, Intel Xeon).", "r²SCAN+rVV10 single point on a slab in our DFT code, with a search for lower electronic states, 2 runs (72 to 75 atoms): 95 to 673 s each on 16 vCPUs (AMD EPYC, Intel Xeon).", "optB88-vdW single point on a slab in our DFT code, with a search for lower electronic states, 2 runs (72 to 75 atoms): 30 to 56 s each on 16 vCPUs (AMD EPYC, Intel Xeon).", "RPBE single point on a slab in our DFT code, with a search for lower electronic states, 2 runs (72 to 75 atoms): 33 to 39 s each on 16 vCPUs (AMD EPYC).", "searches for saddles and their ends with a learned potential, and not DFT (75 atoms): 16 s on one shared H100.", "rev-vdW-DF2 force constants of an adsorbate by finite differences in our DFT code (75 atoms): 209 s on 16 vCPUs (AMD EPYC)."]}